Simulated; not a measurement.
{"series": "Al(N(CH3)2)2(MeCp)* (MeCp is methylcyclopentadienyl, C6H7), on the clean faces of conductors", "what_changes": "the face", "about": "These values are gathered from the members' own records, and the series may have further members that aren't given here. A pair of members is compared in the methods that have both. The methods disagree on it if two put it in opposite orders, each by more than any stated margin, and it's otherwise too close to tell if one is within that margin. Signs are counted likewise. A percentage is null where the mean size is within the margin. Agreement between methods doesn't show that they're right.", "quantities": [{"quantity": "the energy of Al(N(CH3)2)2(MeCp)(g) → Al(N(CH3)2)2(MeCp)*, in eV", "methods_and_checks": ["Plane-wave PAW DFT. rev-vdW-DF2 made the structures and vibrations, from starts that learned potentials proposed, and r²SCAN+rVV10, optB88-vdW and RPBE are single points on those structures. optB88-vdW is close kin to rev-vdW-DF2, so their agreement shows little, and RPBE has no dispersion, so it binds large fragments too weakly. A star marks what is adsorbed. Each fragment is alone in its cell on a clean face, where a film that grows is crowded and rough. Energies are electronic, with no zero-point energy unless they say so. Against 9 binding energies of H, O and small molecules on Ru, Rh and Ir, derived from measurements, the mean absolute error was 0.33 eV (29% of the mean size) in rev-vdW-DF2, 0.49 (43%) in r²SCAN+rVV10, 0.33 (29%) in optB88-vdW and 0.29 (25%) in RPBE. In rev-vdW-DF2, all of them were too strong. RPBE's error is mostly that of NH₃ and two alkanes, which it binds too weakly or not at all. In rev-vdW-DF2, 7 differences between them of over 0.2 eV (0.61 on average) were 25% off, and 100% had the right sign. So rev-vdW-DF2 missed our pass mark (0.2 eV and 25%, with differences under 50% off and 85% right in sign). Trends between faces are barely tested. No measured case had a halogen, a precursor or a large ligand, or was on Mo or a compound. In all 26 whole reactions that were checked against tabulated enthalpies (of metal halides, carbonyls and RuO₄), all four methods put the way from the gaseous precursor to the film too far uphill, by a mean 1.6 to 1.9 eV a molecule (47% to 57% of the mean size). Their spread doesn't show this error, and how it's shared among the steps is unknown."], "members": [{"member": "Al₃Sc(111)", "rev-vdW-DF2": -2.19, "r²SCAN+rVV10": -2.23, "optB88-vdW": -2.3, "RPBE": -0.1}, {"member": "D0₂₃-ZrAl₃(110)", "rev-vdW-DF2": -3.1, "r²SCAN+rVV10": -3.21, "optB88-vdW": -3.12, "RPBE": -1.01}], "agreement": {"margin": 0.05, "all methods but RPBE": {"on_each_member's_sign": {"agree": 2, "disagree": 0}, "on_each_pair's_order": {"agree": 1, "disagree": 0}}, "all methods": {"on_each_member's_sign": {"agree": 2, "disagree": 0}, "on_each_pair's_order": {"agree": 1, "disagree": 0}}, "r²SCAN+rVV10 against rev-vdW-DF2": {"on_each_member's_sign": {"agree": 2, "disagree": 0}, "on_each_pair's_order": {"agree": 1, "disagree": 0}, "mean_difference": -0.075, "mean_absolute_difference_as_percent_of_the_mean_size": 2.8, "mean_absolute_difference_in_changes_between_members_as_percent_of_their_mean_size": 7.7}, "optB88-vdW against rev-vdW-DF2": {"on_each_member's_sign": {"agree": 2, "disagree": 0}, "on_each_pair's_order": {"agree": 1, "disagree": 0}, "mean_difference": -0.065, "mean_absolute_difference_as_percent_of_the_mean_size": 2.5, "mean_absolute_difference_in_changes_between_members_as_percent_of_their_mean_size": 9.9}, "RPBE against rev-vdW-DF2": {"on_each_member's_sign": {"agree": 2, "disagree": 0}, "on_each_pair's_order": {"agree": 1, "disagree": 0}, "mean_difference": 2.09, "mean_absolute_difference_as_percent_of_the_mean_size": 79.0, "mean_absolute_difference_in_changes_between_members_as_percent_of_their_mean_size": 0.0}}}]}